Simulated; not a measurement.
{"formula": "ErSi2", "space_group": "P6/mmm", "property": "relaxed structure and ground state", "method": {"name": "r²SCAN+rVV10", "program": "our DFT code", "in_general": "The crystal is relaxed with density functional theory in our DFT code, a plane-wave PAW code, using r²SCAN+rVV10, with spin. That is r²SCAN, a meta-GGA functional, with the nonlocal rVV10 term for dispersion forces. DFT starts from a learned potential's guess (PET-MAD or PET-OMat) where that lies near the starting structure, and from the starting structure too where the guess goes far. A few collinear magnetic orders are tried wherever a moment survives, and the relaxation keeps the starting symmetry unless such an order lowers it. All this is at 0 K, for perfectly ordered crystals, without zero-point energy, spin–orbit coupling or a Hubbard U.", "caveats": ["Holding 4f in the core leaves false steps in formation energy. Beyond La's own error against measurement, our sesquioxides in plain r²SCAN are bound too weakly by 0.4 eV for each Pr, 0.25 for Nd and 0.1 for Sm, and too strongly by up to 0.1 for Tb to Er and 0.2 for Tm.", "The steps are smaller in alloys. The energy above competing phases mostly cancels these steps. A frozen 4f shell overstates the lanthanides' contraction. In our r²SCAN tests against measured cells, insulators' volumes were typically 2% too large with Pr or Nd and 1 to 2% too small with Dy to Tm, against 0.5% too large with Y, La or Lu.", "The real crystal lacks some of its Si. This is the ideal structure, with none missing.", "Our PAW files hold the 4f electrons of Er in the core, as those of a trivalent ion, so its 4f moments and levels are left out unless a method treats that shell by name."]}, "notes": ["Er is calculated as trivalent, with its 4f electrons held in the core, so their moment and levels are left out. Its PAW file is pslibrary's, regenerated by Quantum ESPRESSO 7.5's atomic code with an added f projector that was set by agreement with VASP.", "Holding 4f in the core leaves false steps in formation energy. Beyond La's own error against measurement, our sesquioxides in plain r²SCAN are bound too weakly by 0.4 eV for each Pr, 0.25 for Nd and 0.1 for Sm, and too strongly by up to 0.1 for Tb to Er and 0.2 for Tm. Gd's and Lu's, with 4f in the valence, are 0.15 and 0.2 too weak on that scale. The steps are smaller in alloys. The energy above competing phases mostly cancels these steps. A frozen 4f shell overstates the lanthanides' contraction. In our r²SCAN tests against measured cells, insulators' volumes were typically 2% too large with Pr or Nd and 1 to 2% too small with Dy to Tm, against 0.5% too large with Y, La or Lu."], "values": {"volume_Å3_per_atom": 18.33, "density_g_per_cm3": 6.75, "band_gap_eV": 0.0, "magnetic_order_without_4f_moments": "none"}, "structure": {"cell": {"a": 4.047, "c": 3.876}, "sites": [["Er", "1a", 0, 0, 0], ["Si", "2d", "1/3", "2/3", 0.5]], "relaxed_in": "r²SCAN+rVV10", "starting_structure": "a calculated one from the Materials Project", "before_relaxation": {"space_group": "P6/mmm", "cell": {"a": 4.07, "c": 3.862}, "sites": [["Er", "1a", 0, 0, 0], ["Si", "2d", "1/3", "2/3", 0.5]]}}, "notes_on_the_results": {"notes": ["Relaxed ErSi₂: space group P6/mmm, 3 atoms in the primitive cell, 18.33 Å³ per atom, 6.75 g/cm³", "Neighbours: Er has 12 Si at 3.04 Å. Si has 3 Si at 2.34 Å and 6 Er at 3.04 Å. The shortest Er–Er distance is 3.88 Å.", "Formation energy: −0.552 eV per atom, from hcp Er (space group P6_3/mmc; taken without spin, though weak 5d moments would lower it by about 20 meV per atom) and Si (space group Fd-3m).", "Magnetism: no moments. No lower state came from starting with parallel or opposed spins. Er's 4f moment is left out, since its 4f electrons are held in the core.", "Band gap (r²SCAN+rVV10): none, so it is a metal. The density of states at the Fermi level, averaged over about 0.1 eV, is 0.60 per eV per atom."]}, "run_times": {"this_calculation": ["The learned potential PET-OMat, first guess at the structure, which DFT may not use (3 atoms): 8 s on 4 vCPUs (AMD EPYC).", "Our DFT code, r²SCAN+rVV10 single point, 11 runs: from 10 s (3 atoms, 6×6×6 k-mesh, spin-polarised) to 21 s (6 atoms, 500 k-points, spin-polarised, light settings) on 4 vCPUs (Intel Xeon), summing to 2.4 min.", "Our DFT code, r²SCAN+rVV10 relaxation (3 atoms, 810 k-points, 5 steps): 20 s on 4 vCPUs (Intel Xeon).", "Our DFT code, r²SCAN+rVV10 relaxation (3 atoms, 4,352 k-points, 6 steps): 10 s on 16 vCPUs (AMD EPYC).", "Our DFT code, r²SCAN+rVV10 single point with band energies (3 atoms, 10×10×10 k-mesh, bands at 288 k-points): 9 s on 4 vCPUs (Intel Xeon).", "Together these used 15 vCPU-minutes."]}}